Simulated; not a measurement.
{"formula": "Pd9Cu2Au", "space_group": "P4/mmm", "property": "orbital make-up of the electronic states", "method": {"name": "r²SCAN, with Löwdin's projections of the states", "program": "our DFT code", "known_error": "In our tests on 61 crystals, our DFT code and VASP agreed within 0.05 eV on a centre and 1 point on a share nine times in ten, but another choice of orbitals often changes a share by 10 to 60% of itself, and typically moves a centre by 0.1 eV, or by 0.3 for an early metal's d and 0.7 for a metal's p."}, "notes": ["Our DFT code projects the states on free atoms' orbitals, made orthogonal by Löwdin's method, and our own script averages over energy, so counts and shares are approximate.", "The values leave out spin–orbit coupling."], "caution": "The crystal's structure or ground state is in some doubt; see the notes after the results.", "structure": {"cell": {"a": 3.887, "c": 11.604}, "sites": [["Pd", "1a", 0, 0, 0], ["Pd", "2e", 0, 0.5, 0.5], ["Pd", "2g", 0, 0, 0.3385], ["Pd", "4i", 0, 0.5, 0.1762], ["Cu", "2h", 0.5, 0.5, 0.3376], ["Au", "1c", 0.5, 0.5, 0]], "relaxed_in": "r²SCAN", "starting_structure": "a calculated one from the Alexandria database"}, "values": {"filled_shells": null, "shares_at_the_fermi_level_percent": null}, "ground_state": {"method": "r²SCAN", "program": "our DFT code", "energy_above_hull_meV_per_atom": 2, "magnetic_order": "ferromagnetic", "kind_of_order_is_decided_in_this_method": false}, "notes_on_the_results": {"notes": ["A run for this analysis departs from the ground state's: a moment differs by 0.40 μB. So one of the two isn't converged, or they are in different states. For that reason its figures, which follow, don't count as the crystal's values. Filled states per atom, of the shells that this analysis covers, with their centre, and in brackets their mean energies around the 10% and the 90% mark: Pd 4d, 9.3 electrons at −2.53 eV (−4.71 to −0.56); Cu 3d, 9.8 electrons at −1.97 eV (−3.60 to −0.69); Au 5d, 9.7 electrons at −4.07 eV (−5.40 to −1.24). Energies are from the Fermi level, and states are counted down to −12 eV. A shell may have gaps between its marks, and a little weight in a distant band can pull either one far out.", "A run for this analysis departs from the ground state's: a moment differs by 0.40 μB. So one of the two isn't converged, or they are in different states. For that reason its figures, which follow, don't count as the crystal's values. States at the Fermi level, per eV and per atom of each element: Pd 4d 1.346, Cu 3d 0.160 and Au 5d 0.221. So the states there are 88% Pd 4d, 2% Cu 3d, 2% Au 5d and 8% in other orbitals. All the states, of both spins, per eV and atom: 1.150 at the Fermi level. Below it they average 1.113 over 0.3 eV and 1.886 over 1.5 eV, and above it 0.835 and 0.391. Within 1.5 eV of the Fermi level, and averaged over about 0.1 eV, that density is highest (2.75) at −0.60 eV. It is lowest (0.21) at +0.55 eV.", "The remaining notes are on the crystal's structure and ground state.", "The magnetic order is undecided, since the lowest states are too close to rank with confidence. DFT often gives a metal weak moments that the real one lacks, so this one's may not be real."]}, "run_times": {"this_property": ["Our DFT code, r²SCAN single point with density of states, 4 runs (12 atoms, 1,734-point k-mesh for the density of states, spin-polarised): from 46 s (243 k-points) to 1.7 min (980 k-points) on 16 vCPUs (AMD EPYC), summing to 4.9 min."]}}